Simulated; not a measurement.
{"formula": "Np2AmO6", "space_group": "P-3m1", "property": "magnetic ground state among collinear orders", "method": {"name": "r²SCAN", "program": "dft", "known_error": "On compounds of Ce, Yb and the actinides in our tests, it told rightly whether a magnet has a net moment or is an antiferromagnet in 29 of 41, and gave moments to 30 of 43 that have no magnetic order."}, "notes": ["The moments are spins alone, and a site's is that within a sphere whose radius is about 0.4 of its atom's shortest bond.", "A label such as O1 counts that element's sites, in the structure's order.", "The values with spin–orbit coupling rest on a further run, with no atom moved and the spins started along c. All the others leave it out. A small change in an actinide's spin doesn't show that the coupling matters little.", "The polarisation is averaged over about 0.1 eV.", "Nearly all the compounds of Am from which the hull is built are copies of like elements' compounds, so a missing competing phase is likelier than usual.", "A partly filled 5f shell has several states in r²SCAN, and a calculation can end in one that is up to 0.1 eV per atom above the lowest, with another gap and another ranking of the magnetic orders. In our tests against measurement, r²SCAN bound trivalent americium too weakly, by about 0.8 eV for each Am atom, and tetravalent by 0.4. So it can make americium divalent where it really isn't.", "The moments on neptunium and americium are the spins alone, without the orbital moment, which opposes the spin and is usually as large or larger. The real moments on neptunium and americium, and their order, may be quite different, or they may vanish.", "r²SCAN can give a metal moments that are too large, or that the real one lacks, and can choose the wrong order."], "caution": "Some of these results are doubtful; see the notes after them.", "structure": {"cell": {"a": 3.842, "c": 9.274}, "sites": [["Np", "2d", "1/3", "2/3", 0.3326], ["Am", "1a", 0, 0, 0], ["O", "2c", 0, 0, 0.2592], ["O", "2d", "1/3", "2/3", 0.0915], ["O", "2d", "1/3", "2/3", 0.581]], "relaxed_in": "r²SCAN", "starting_structure": "a guess, made by putting other elements into another crystal's structure, with its cell estimated from like compounds, by learned potentials and a fit to DFT's volumes"}, "values": {"magnetic_order": "ferromagnetic", "kind_of_order_is_decided_in_this_method": true, "net_moment_μB_per_formula_unit": 11.0, "magnetisation_T": 1.08, "site_moments_μB": {"Np": 2.45, "Am": 5.16, "O1": -0.04, "O2": -0.11, "O3": -0.04}, "spin_polarisation_at_fermi_level_percent": 100, "whole_band_gap_of_the_insulating_spin_eV": 3.72, "with_spin_orbit": {"sizes_of_spin_moments_μB": {"Np": 2.33, "Am": 4.95}, "net_spin_moment_μB_per_formula_unit": 10.59}, "without_it_on_the_same_k_points": {"sizes_of_spin_moments_μB": {"Np": 2.45, "Am": 5.16}, "net_spin_moment_μB_per_formula_unit": 11.0}, "list_of_orders": [{"order": "parallel spins", "energy_meV_per_magnetic_atom": 0}, {"order": "spins opposed in none of the Am–Np pairs at 3.80 Å and all of the Np–Np pairs at 3.82 Å", "energy_meV_per_magnetic_atom": 9.9}, {"order": "spins opposed in 1/6 of the Am–Np pairs at 3.80 Å and 1/6 of the Np–Np pairs at 3.82 Å", "energy_meV_per_magnetic_atom": 22}, {"order": "Am opposed to Np (spins opposed in all of the Am–Np pairs at 3.80 Å and none of the Np–Np pairs at 3.82 Å)", "energy_meV_per_magnetic_atom": 48}]}, "ground_state": {"method": "r²SCAN", "program": "dft", "energy_above_hull_meV_per_atom": 4}, "notes_on_the_results": {"notes": ["By their coarse meshes of k-points, the list's energies can be several meV off.", "This is the lowest state found from 13 collinear starts. The list's distances and energies, per Np or Am atom, are from rougher runs with fewer k-points, on the structure relaxed from parallel spins. With the two compared states relaxed and with the full k-points, the best other state lies 9.2 meV per Np or Am atom higher. The list leaves out further states, from +37 up.", "It is a half-metal, with its gap in the minority spin. r²SCAN puts the filled 5f levels of neptunium and americium too high and the empty ones too low, which can close a gap, and then makes its magnetic order and spin polarisation unreliable. Such salts are usually insulators, so the real crystal may well have a gap."]}}